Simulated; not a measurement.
{"formula": "Mg8RuAg2", "space_group": "C2/m", "property": "relaxed structure and formation energy", "method": {"name": "r²SCAN", "program": "dft", "known_error": "On alloys and other crystals with few anions or none in our tests, it missed measured formation enthalpies by 0.05 eV per atom and volumes by 1.5% on average. Its competing phases and elements may have used any of our builds. Put on one zero, their energies agreed within 0.13 meV per atom in nine of ten, but about one magnetic run in fifty ended in another state."}, "notes": ["A learned potential took the relaxation's first steps, and DFT finished it. No distortion of lower symmetry was looked for, except any that an order of spins or orbitals brings, so the crystal may be unstable against one.", "The hull is built from a list of measured and predicted phases of these elements, in the same method. Most of those were relaxed by a learned potential and then loosely by DFT, which in a few left the potential's cell as it was.", "In our tests the cohesive energies of 22 transition metals missed by 0.4 eV per atom on average, and a compound carries its elements' errors in proportion.", "The states at the Fermi level are averaged over about 0.1 eV.", "A label such as Mg1 counts that element's sites, in the structure's order.", "The formation energy is relative to hcp Mg, hcp Ru and fcc Ag.", "Our list of phases has no other structure of this formula, so none was compared."], "structure": {"cell": {"a": 14.895, "b": 4.587, "c": 6.806, "beta": 113.8}, "sites": [["Mg", "4i", 0.1109, 0, 0.4259], ["Mg", "4i", 0.1604, 0, 0.9132], ["Mg", "4i", 0.3311, 0, 0.7803], ["Mg", "4i", 0.4774, 0, 0.2238], ["Ru", "2a", 0, 0, 0], ["Ag", "4i", 0.3063, 0, 0.3306]], "relaxed_in": "r²SCAN", "before_relaxation": {"source": "a calculated one from the Alexandria database", "space_group": "C2/m", "cell": {"a": 15.076, "b": 4.617, "c": 6.828, "beta": 113.78}, "sites": [["Mg", "4i", 0.1114, 0, 0.4249], ["Mg", "4i", 0.1589, 0, 0.9116], ["Mg", "4i", 0.3298, 0, 0.7809], ["Mg", "4i", 0.4788, 0, 0.2227], ["Ru", "2a", 0, 0, 0], ["Ag", "4i", 0.3073, 0, 0.3288]]}}, "values": {"formation_energy_eV_per_atom": -0.065, "energy_above_hull_meV_per_atom": 63, "cohesive_energy_eV_per_atom": 2.4, "band_gap_eV": 0.0, "states_at_fermi_level_per_eV_per_atom": 0.39, "unenhanced_sommerfeld_coefficient_mJ_per_K2_per_mol_of_atoms": 0.91, "density_g_per_cm3": 3.99, "volume_Å3_per_atom": 19.34, "magnetic_order": "none", "dimensions_of_bonding": 3, "is_polar": false, "nearest_neighbours_Å": {"Mg–Ru": 2.68, "Mg–Ag": 2.79, "Mg–Mg": 2.86}, "neighbours": {"Mg1": "1 Ru at 2.70 Å, 3 Ag (2 at 2.81 and 1 at 3.23 Å) and 6 Mg at 2.98 to 3.19 Å", "Mg2": "1 Ru at 2.68 Å, 3 Ag (1 at 2.79 and 2 at 2.99 Å) and 8 Mg at 2.97 to 3.35 Å", "Mg3": "8 Mg at 2.86 to 3.19 Å, 3 Ag (1 at 2.93 and 2 at 2.96 Å) and 2 Ru at 3.28 Å", "Mg4": "2 Ru at 2.85 Å, 8 Mg (6 at 2.86 to 2.98 and 2 at 3.37 to 3.54 Å) and 2 Ag at 2.92 and 3.42 Å", "Ru": "12 Mg (8 at 2.68 to 2.85 and 4 at 3.28 Å) [distorted cuboctahedron]", "Ag": "11 Mg at 2.79 to 3.42 Å"}, "lowest_mixture_of_other_formulas": [{"formula": "Mg26Ag7", "space_group": "Fm-3", "share_of_atoms": 0.625, "formation_energy_eV_per_atom": -0.117, "structure_is_from": "the Materials Project"}, {"formula": "Mg3Ru2", "space_group": "P4_132", "share_of_atoms": 0.227, "formation_energy_eV_per_atom": -0.138, "structure_is_from": "the Materials Project"}, {"formula": "Mg2Ag", "space_group": "Fd-3m", "share_of_atoms": 0.148, "formation_energy_eV_per_atom": -0.16, "structure_is_from": "Alexandria"}], "energy_above_that_mixture_meV_per_atom": 63}, "notes_on_the_results": {"notes": ["No lower state came from starting with parallel or opposed spins."]}, "run_times": {"relaxation_and_ground_state": ["The learned potential PET-MAD, first guess at the structure, which DFT may not use (11 atoms): 11 s on 4 vCPUs (Intel Xeon).", "r²SCAN single point, 5 runs (11 atoms): from 15 s (160 k-points, light settings) to 33 s (48 k-points, spin-polarised) on 4 vCPUs (Intel Xeon), summing to 2.2 min.", "r²SCAN single point, 7 runs: from 7 s (11 atoms, 160 k-points, spin-polarised, light settings) to 38 s (22 atoms, 96 k-points, spin-polarised, light settings) on 16 vCPUs, summing to 2.5 min.", "r²SCAN relaxation, 2 runs (11 atoms, 6 steps): 21 s (192 k-points) and 26 s (432 k-points) on 16 vCPUs (Intel Xeon).", "r²SCAN single point with band energies (11 atoms, 243 k-points, bands at 282 k-points): 7 s on 16 vCPUs (AMD EPYC).", "Together these used 64 vCPU-minutes."]}}